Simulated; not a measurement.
{"formula": "MgSiAsP", "space_group": "I2_12_12_1", "property": "point defect", "of": {"defect": "Li on Mg's site"}, "method": {"name": "DD-RSH-CAM supercell at one k-point, with the atoms held where r²SCAN left them after a search in PBEsol, and corrected for its size", "program": "VASP 6.6.1, with our DFT code for the band gap and the permittivities, and pydefect 0.10.1 for the correction", "known_error": "Four deep acceptors' levels were 0.4 to 1.2 eV deeper than measured."}, "notes": ["Charges from +1 to −1 were calculated, in a supercell of 48 atoms whose images lie 10.6 Å apart. There, at one mean-value k-point, away from Γ, VASP relaxed nine defect structures with PBEsol, and then, with r²SCAN, the best at each charge that the defect held. A relaxation stops, often at its first step in the second functional, once it is predicted to gain under 4 meV more in the first or 8 meV in the second, and that gain is counted. One that runs out of steps may have up to 50 meV left. The size correction (after Kumagai and Oba) uses a static permittivity of 10.3 to 10.7 by axis.", "The remaining notes are on the crystal's structure and ground state.", "The gap in r²SCAN is typically 20 to 30% too narrow, by our tests."], "caution": "Some of these results are doubtful; see the notes after them.", "structure": {"cell": {"a": 5.78, "b": 5.853, "c": 10.44}, "sites": [["Mg", "4c", 0, 0.25, 0.1172], ["Si", "4c", 0, 0.25, 0.621], ["As", "4a", 0.2838, 0, 0.25], ["P", "4b", 0.25, 0.5452, 0]], "relaxed_in": "r²SCAN", "starting_structure": "a calculated one, made by putting other elements into a structure from the Materials Project or the Crystallography Open Database and relaxing it with the learned potential PET-OMat"}, "values": {"stable_charges": null, "transition_levels": null}, "ground_state": {"method": "r²SCAN", "program": "our DFT code", "energy_above_hull_meV_per_atom": 5, "magnetic_order": "none"}, "notes_on_the_results": {"notes": ["VASP then ran DD-RSH-CAM on three of the defect's structures and on the perfect cell, with the atoms held. Those are the states that were stable in r²SCAN or might become so, and the hybrid hasn't tested any other charge. The valence-band top is the perfect cell's highest level, moved by r²SCAN's step from its k-point to the true top, and the gap of 2.0 eV is DD-RSH-CAM's by our DFT code. DD-RSH-CAM's share of exact exchange falls from 100% at short range to 12% at long range, which is the inverse of the crystal's electronic permittivity, and is half way between at 0.4 Å.", "Its levels in DD-RSH-CAM aren't settled, since at a charge of 0 a carrier has a wide orbital, which in so small a cell gains up to 0.2 eV too much by exchange with itself.", "Counting from the valence-band top, the study from r²SCAN's energies, in HSE06's gap of 1.9 eV, has (0/−1) at 0.14 eV. That puts (0/−1) 1.75 eV below HSE06's conduction-band bottom.", "These further numbers aren't settled. By DD-RSH-CAM's own states, at +1, 0 and −1, (+1/0) lies 0.03 eV above the valence-band top, and (0/−1) lies 0.38 eV above the valence-band top. The energy of so spread a hole depends on the cell. At its one k-point, the perfect crystal's highest filled level lies 0.20 eV below the valence-band top, and the hole gains up to 0.22 eV by exchange with itself."]}, "run_times": {"this_property": ["Our DFT code, r²SCAN DFPT permittivity and Born charges with their ground state (8 atoms, 96 k-points, further k-points of its own for the field's response): 24 s on 16 vCPUs (AMD EPYC).", "Our DFT code, RPA@r²SCAN dielectric matrix at one q-point with its ground state (8 atoms, 4 k-points, 737 empty bands, 150 eV screening cutoff): 13 s on 16 vCPUs (Intel Xeon).", "Our DFT code, DD-RSH-CAM single point (8 atoms, 4×4×4 k-mesh): 59 s on 16 vCPUs (Intel Xeon Platinum 8124M).", "Our DFT code, DD-RSH-CAM's screened stand-in single point with band energies (8 atoms, 4×4×4 k-mesh, bands at 3 k-points): 63 s on 16 vCPUs (Intel Xeon).", "Our DFT code, r²SCAN single point (8 atoms, 72 k-points): 10 s on 4 vCPUs (AMD EPYC).", "Our DFT code, HSE06 single point with band energies (8 atoms, 4×4×4 k-mesh, bands at 3 k-points): 42 s on 16 vCPUs (AMD EPYC).", "Our DFT code, r²SCAN single point with band energies (8 atoms, 5×5×5 k-mesh, bands at 4 k-points): 11 s on 4 vCPUs (AMD EPYC).", "Our DFT code, r²SCAN DFPT Γ-point phonons, permittivity and Born charges with their ground state (8 atoms, 96 k-points, further k-points of its own for the field's response): 31 s on 16 vCPUs (AMD EPYC).", "pydefect, finite-size charge corrections, 10 runs: 2 s each on 4 vCPUs (AMD EPYC), summing to 20 s.", "Its runs, timed or not, include those on the perfect crystal, and the semilocal search for the defect's structures."]}}